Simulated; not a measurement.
{"material": "amorphous Al₂Mg₂O₅ on monolayer MoSe₂", "family": "amorphous insulators on monolayer channels", "design": {"channel": "MoSe2", "host": "Mg", "guest": "Al", "share": 0.5, "nitrogen": 0}, "what": "one periodic stack of amorphous Al₂Mg₂O₅ and monolayer MoSe₂, with two interfaces", "formula": "Al34Mg34Mo12H8O89Se24", "method": "A stack is periodic, with one perfect trigonal prismatic sheet of 12 formula units between the two faces of a film of the insulator. The film was melted and quenched alone by the learned potential PET-MAD, with every mass set to 25 u, and four hydrogens on each face, which extra anions balance (two H₂O in an oxide). Restraints kept it within 21 Å, the anions apart, and each hydrogen on an anion near its face. That potential, with D3's dispersion, laid the sheet on the film and set the stack's height. Then r²SCAN+rVV10 relaxed its atoms for up to about eight steps at Γ, and r²SCAN at one other k-point lined up the sheet and the film's middle by the potentials at their atoms. The insulator's edges are medians over 6 cells of the glass alone, which PET-MAD quenched and r²SCAN relaxed. They are from PBE0 with 1/ε∞ of exact exchange, in one snapshot of PET-MAD's zero-point and 300 K vibrations. The sheet is cut from the 2H crystal, as r²SCAN+rVV10 relaxes that. Its edges are the free sheet's in HSE06, each moved as spin–orbit coupling moves r²SCAN's. The code is our DFT code, but for the crystal, the spin–orbit shifts and the glass's ε∞, which are VASP's.", "check_against_measurements": {"summary": "This method failed its check, against 20 barriers for holes by photoemission on MoS₂ and WS₂ of one or more layers. A change of insulator was 1.31 eV off (root mean square), where 0.5 was allowed and predicting no change gives 1.28. The values were 1.0 eV off, and the worst, one each of TiO₂ and ZnO, 2.5 eV. Three changes of channel on silica were 0.95 eV off, against 0.57. Six conduction edges by internal photoemission were from 0.4 eV too low to 1.4 eV too high. These figures are from before hydrogen was tethered to the anions in the melt. The channel's gap, which the barrier for electrons subtracts, is unchecked, as are the density, the permittivity and the bonds.", "properties": {}}, "caveats": ["The barriers rest on the dipoles of the film's faces, which the potential and the assumed amount of hydrogen set, and the standard errors leave that out. The potential feels no long-range field, and nothing keeps a film unpolarised. So a stack's barriers are for the film's middle, between faces whose own can differ by 2 eV. An insulator that is grown on a sheet may meet it quite differently, and its screening of the sheet's gap isn't included.", "A stack has a gap if r²SCAN gives it over 0.3 eV at its one k-point. The others are averaged in, and the mean is unsound if they are the majority.", "By our own rule, a cell is partly crystallised if its cations' strongest Bragg peak is over half a perfect crystal's. Glassy ones have 0.15 to 0.4 of it, and some lie between.", "The hybrid's gaps of these glasses can miss those of real films by about 2 eV either way. Silica's is 9.9 eV against a measured 8.9 (Afanas'ev and Stesmans, 2000).", "The quick quench leaves defects in some films, such as molecules of water, or silicon with under four anions."], "this_stack": {"electron_barrier_ev": 2.539, "hole_barrier_ev": 2.258, "r2scan_gap_at_one_k_point_ev": 1.671}, "mean_of_all_stacks": {"electron_barrier_ev": 2.383, "hole_barrier_ev": 2.412, "percent_with_a_gap": 100.0}, "partly_crystallised": false, "strongest_bragg_peak_of_the_cations": 0.151, "closest_pair_across_without_hydrogen": {"atoms": "Se–O", "angstrom": 2.97}, "hydrogens_on_no_anion": 0, "oxygens_with_two_or_more_hydrogens": 0, "quench_ps": 14.4, "structure_from_learned_potential": {"lattice_angstrom": [[11.46, 0.0, 0.0], [-5.73, 9.924, 0.0], [0.0, 0.0, 25.87]], "sites_fractional": [["Mo", 0.2095, 0.6679, 0.0569], ["Se", 0.8722, 0.3352, 0.9921], ["Se", 0.8711, 0.3322, 0.1203], ["Mo", 0.3727, 0.0015, 0.055], ["Se", 0.0421, 0.6675, 0.9957], ["Se", 0.0413, 0.6686, 0.1204], ["Mo", 0.2046, 0.1671, 0.0546], ["Se", 0.874, 0.8349, 0.9934], ["Se", 0.8711, 0.8344, 0.1206], ["Mo", 0.3729, 0.5013, 0.0545], ["Se", 0.0367, 0.1676, 0.9916], ["Se", 0.0399, 0.1682, 0.1197], ["Mo", 0.54, 0.8343, 0.055], ["Se", 0.2053, 0.5019, 0.9915], ["Se", 0.2074, 0.4994, 0.12], ["Mo", 0.5396, 0.3333, 0.0542], ["Se", 0.204, 0.9988, 0.9912], ["Se", 0.2074, 0.0038, 0.1198], ["Mo", 0.7054, 0.6676, 0.056], ["Se", 0.3719, 0.3337, 0.9903], ["Se", 0.3735, 0.3339, 0.1172], ["Mo", 0.8718, 0.0015, 0.0562], ["Se", 0.5402, 0.6681, 0.9909], ["Se", 0.5379, 0.667, 0.1193], ["Mo", 0.705, 0.1671, 0.0553], ["Se", 0.3725, 0.8334, 0.9913], ["Se", 0.3766, 0.8379, 0.1189], ["Mo", 0.8717, 0.4993, 0.0571], ["Se", 0.5392, 0.1663, 0.9905], ["Se", 0.5383, 0.1679, 0.1188], ["Mo", 0.04, 0.8361, 0.0571], ["Se", 0.7084, 0.5026, 0.9917], ["Se", 0.7029, 0.4993, 0.1196], ["Mo", 0.0386, 0.3344, 0.056], ["Se", 0.706, 0.0007, 0.9912], ["Se", 0.7046, 0.0009, 0.1197], ["Mg", 0.893, 0.9567, 0.852], ["Mg", 0.1788, 0.0565, 0.7663], ["Mg", 0.6285, 0.0174, 0.3179], ["Al", 0.8918, 0.8122, 0.7528], ["Al", 0.4755, 0.5446, 0.4079], ["O", 0.1983, 0.1604, 0.5663], ["O", 0.6872, 0.7006, 0.6555], ["Al", 0.9203, 0.3515, 0.7518], ["Al", 0.9529, 0.2509, 0.3521], ["O", 0.0002, 0.9853, 0.7374], ["Mg", 0.7649, 0.8212, 0.5907], ["O", 0.1478, 0.8571, 0.6243], ["Mg", 0.2109, 0.212, 0.292], ["Al", 0.1817, 0.7651, 0.3757], ["Al", 0.3621, 0.3089, 0.5701], ["Mg", 0.4421, 0.805, 0.6153], ["Mg", 0.2642, 0.2026, 0.8544], ["O", 0.4781, 0.5207, 0.8024], ["O", 0.959, 0.4435, 0.5774], ["O", 0.1926, 0.3991, 0.8295], ["O", 0.4904, 0.7289, 0.6868], ["Mg", 0.6919, 0.0477, 0.7764], ["Mg", 0.5159, 0.8068, 0.4119], ["Al", 0.3294, 0.8152, 0.5207], ["O", 0.4305, 0.9135, 0.6778], ["Al", 0.6001, 0.2493, 0.7373], ["Al", 0.1694, 0.0667, 0.5048], ["Mg", 0.0783, 0.6775, 0.2553], ["O", 0.4761, 0.0087, 0.8649], ["O", 0.3964, 0.8449, 0.4594], ["O", 0.9467, 0.7403, 0.7053], ["Al", 0.6696, 0.8198, 0.6962], ["Mg", 0.8358, 0.5152, 0.5617], ["O", 0.4332, 0.9541, 0.5616], ["O", 0.2339, 0.2509, 0.7752], ["O", 0.5471, 0.1752, 0.6743], ["O", 0.0263, 0.4974, 0.7861], ["Mg", 0.3832, 0.7511, 0.2898], ["O", 0.5798, 0.5847, 0.2611], ["Al", 0.3901, 0.0359, 0.6986], ["Al", 0.0646, 0.8053, 0.5652], ["O", 0.3007, 0.9451, 0.3848], ["O", 0.0954, 0.7623, 0.3188], ["Mg", 0.1409, 0.7164, 0.6677], ["O", 0.7359, 0.998, 0.7069], ["O", 0.2206, 0.0523, 0.3039], ["Mg", 0.0117, 0.4879, 0.4284], ["O", 0.9918, 0.9152, 0.3939], ["O", 0.951, 0.1664, 0.5643], ["Al", 0.4075, 0.4716, 0.2713], ["Mg", 0.4873, 0.5534, 0.6703], ["O", 0.2116, 0.6086, 0.6357], ["O", 0.3671, 0.6882, 0.5483], ["O", 0.5434, 0.4373, 0.4106], ["O", 0.7424, 0.2462, 0.7582], ["O", 0.8066, 0.7675, 0.3111], ["O", 0.2421, 0.7534, 0.8413], ["Mg", 0.7155, 0.504, 0.4467], ["O", 0.9637, 0.223, 0.7617], ["O", 0.287, 0.3383, 0.231], ["O", 0.5062, 0.6535, 0.461], ["O", 0.7878, 0.6968, 0.4529], ["Al", 0.699, 0.7759, 0.4853], ["Al", 0.2351, 0.523, 0.3543], ["Mg", 0.5689, 0.7225, 0.8091], ["Al", 0.0823, 0.2323, 0.8043], ["O", 0.6936, 0.4284, 0.3264], ["O", 0.9438, 0.9721, 0.6299], ["O", 0.4595, 0.0973, 0.7633], ["O", 0.5364, 0.1391, 0.47], ["O", 0.242, 0.0228, 0.8321], ["O", 0.7098, 0.8734, 0.4277], ["Mg", 0.8135, 0.6316, 0.6538], ["Al", 0.4429, 0.9976, 0.4277], ["O", 0.7145, 0.523, 0.8358], ["O", 0.7874, 0.2098, 0.3246], ["Mg", 0.1255, 0.8322, 0.851], ["O", 0.5851, 0.8468, 0.2862], ["Al", 0.3958, 0.7798, 0.7285], ["O", 0.959, 0.3871, 0.6852], ["O", 0.5663, 0.9941, 0.3876], ["O", 0.4698, 0.2393, 0.5618], ["O", 0.5751, 0.3836, 0.7428], ["O", 0.7781, 0.3517, 0.4151], ["Al", 0.8563, 0.355, 0.6308], ["O", 0.0374, 0.9013, 0.5168], ["Mg", 0.565, 0.314, 0.6272], ["O", 0.8932, 0.5934, 0.2352], ["Al", 0.7048, 0.2638, 0.4752], ["O", 0.2577, 0.0723, 0.6971], ["O", 0.3127, 0.4477, 0.7073], ["O", 0.8943, 0.6942, 0.5835], ["Mg", 0.2109, 0.365, 0.4692], ["Mg", 0.064, 0.9261, 0.6698], ["Al", 0.3582, 0.0473, 0.3291], ["O", 0.3177, 0.6225, 0.7719], ["O", 0.154, 0.7325, 0.5343], ["Al", 0.0511, 0.1302, 0.6019], ["O", 0.1611, 0.1764, 0.4606], ["Mg", 0.953, 0.3108, 0.5285], ["O", 0.3214, 0.5497, 0.2946], ["O", 0.7556, 0.7757, 0.8801], ["Al", 0.5255, 0.3571, 0.3511], ["Al", 0.7086, 0.2916, 0.3528], ["Al", 0.4227, 0.0992, 0.8302], ["O", 0.6514, 0.9227, 0.6079], ["O", 0.7571, 0.1877, 0.6111], ["O", 0.0647, 0.1227, 0.8534], ["O", 0.4386, 0.9797, 0.2878], ["O", 0.9264, 0.1775, 0.4132], ["Al", 0.7665, 0.0627, 0.5652], ["O", 0.7656, 0.0162, 0.8389], ["O", 0.2569, 0.7319, 0.2337], ["Al", 0.8257, 0.6761, 0.8577], ["O", 0.396, 0.3513, 0.3164], ["O", 0.6251, 0.6778, 0.5445], ["O", 0.5156, 0.7711, 0.8731], ["Al", 0.3211, 0.4684, 0.7751], ["O", 0.2997, 0.4628, 0.403], ["Mg", 0.7911, 0.0483, 0.4571], ["Mg", 0.1534, 0.5709, 0.561], ["O", 0.5639, 0.6718, 0.3624], ["O", 0.7575, 0.4394, 0.6327], ["Al", 0.5599, 0.4254, 0.8075], ["O", 0.9682, 0.6903, 0.8908], ["O", 0.7739, 0.935, 0.5216], ["O", 0.7358, 0.4124, 0.5051], ["O", 0.9457, 0.8152, 0.8177], ["Mg", 0.6314, 0.049, 0.6571], ["Al", 0.4295, 0.8445, 0.8465], ["Mg", 0.1523, 0.4333, 0.6697], ["O", 0.097, 0.4448, 0.4879], ["O", 0.4576, 0.2678, 0.8424], ["Mg", 0.0361, 0.8933, 0.3237], ["Mg", 0.794, 0.7962, 0.387], ["Al", 0.4561, 0.6073, 0.5264], ["Mg", 0.9939, 0.7982, 0.4512], ["Al", 0.4378, 0.0926, 0.5296], ["O", 0.0569, 0.4312, 0.3604], ["O", 0.0541, 0.1868, 0.3276], ["O", 0.0571, 0.6776, 0.4226], ["O", 0.7228, 0.7787, 0.7563], ["Mg", 0.7537, 0.5838, 0.2803], ["O", 0.2262, 0.7635, 0.735], ["Al", 0.636, 0.7318, 0.3004], ["O", 0.3537, 0.4293, 0.5293], ["O", 0.7704, 0.1714, 0.5054], ["O", 0.1068, 0.2342, 0.6578], ["O", 0.2919, 0.0223, 0.4936], ["O", 0.2906, 0.6994, 0.3611], ["Mg", 0.0497, 0.1065, 0.3998], ["Mg", 0.9383, 0.096, 0.7003], ["O", 0.5136, 0.1953, 0.3529], ["Mg", 0.2822, 0.2669, 0.691], ["Al", 0.1791, 0.6455, 0.7865], ["O", 0.4273, 0.3751, 0.6327], ["O", 0.5091, 0.871, 0.7804], ["H", 0.2416, 0.3543, 0.2031], ["H", 0.8656, 0.5593, 0.2008], ["H", 0.4132, 0.9689, 0.2519], ["H", 0.2799, 0.7237, 0.1986], ["H", 0.1592, 0.4541, 0.844], ["H", 0.6671, 0.7611, 0.8917], ["H", 0.966, 0.6147, 0.9075], ["H", 0.6885, 0.9639, 0.8614]]}, "structure_after_r2scan": {"lattice_angstrom": [[11.46, 0.0, 0.0], [-5.73, 9.924, 0.0], [0.0, 0.0, 25.87]], "sites_fractional": [["Mo", 0.2687, 0.6845, 0.0539], ["Se", 0.9336, 0.3504, 0.9878], ["Se", 0.9316, 0.3495, 0.1166], ["Mo", 0.4331, 0.0164, 0.0524], ["Se", 0.1042, 0.6849, 0.9901], ["Se", 0.098, 0.6827, 0.1169], ["Mo", 0.2664, 0.1836, 0.0528], ["Se", 0.9349, 0.8519, 0.989], ["Se", 0.9324, 0.8506, 0.1172], ["Mo", 0.4327, 0.5159, 0.0533], ["Se", 0.1001, 0.1847, 0.9885], ["Se", 0.0992, 0.1833, 0.1168], ["Mo", 0.5993, 0.8501, 0.0526], ["Se", 0.2673, 0.5182, 0.9889], ["Se", 0.2667, 0.5162, 0.1177], ["Mo", 0.5981, 0.3482, 0.0517], ["Se", 0.266, 0.0165, 0.9881], ["Se", 0.2672, 0.0175, 0.1171], ["Mo", 0.7662, 0.6845, 0.0524], ["Se", 0.4315, 0.3501, 0.9879], ["Se", 0.434, 0.3489, 0.1168], ["Mo", 0.9328, 0.0173, 0.0527], ["Se", 0.597, 0.682, 0.9891], ["Se", 0.6, 0.684, 0.1172], ["Mo", 0.7659, 0.1833, 0.0518], ["Se", 0.433, 0.8495, 0.9881], ["Se", 0.4355, 0.8525, 0.1174], ["Mo", 0.9328, 0.5163, 0.0522], ["Se", 0.5985, 0.1818, 0.9871], ["Se", 0.5999, 0.1834, 0.1162], ["Mo", 0.1, 0.851, 0.0533], ["Se", 0.765, 0.5164, 0.9881], ["Se", 0.7641, 0.5153, 0.1153], ["Mo", 0.0996, 0.3509, 0.0528], ["Se", 0.7657, 0.0156, 0.9877], ["Se", 0.7661, 0.0176, 0.1166], ["Mg", 0.88, 0.9517, 0.8519], ["Mg", 0.162, 0.0513, 0.7676], ["Mg", 0.6165, 0.0159, 0.3164], ["Al", 0.8747, 0.8029, 0.7546], ["Al", 0.4627, 0.5427, 0.4072], ["O", 0.184, 0.1581, 0.5673], ["O", 0.6731, 0.6983, 0.6566], ["Al", 0.9069, 0.3463, 0.7531], ["Al", 0.9403, 0.2485, 0.3514], ["O", 0.9819, 0.9773, 0.7396], ["Mg", 0.7487, 0.8207, 0.5918], ["O", 0.1328, 0.8523, 0.6256], ["Mg", 0.2002, 0.2114, 0.2907], ["Al", 0.1694, 0.7639, 0.3754], ["Al", 0.3484, 0.3058, 0.5703], ["Mg", 0.4279, 0.8067, 0.6143], ["Mg", 0.249, 0.1967, 0.8557], ["O", 0.4591, 0.5089, 0.8068], ["O", 0.9465, 0.4408, 0.5787], ["O", 0.1756, 0.3919, 0.8321], ["O", 0.4769, 0.7253, 0.6893], ["Mg", 0.6791, 0.0423, 0.7777], ["Mg", 0.5057, 0.805, 0.4119], ["Al", 0.3149, 0.8114, 0.5198], ["O", 0.4165, 0.9115, 0.6796], ["Al", 0.5883, 0.2472, 0.7398], ["Al", 0.1536, 0.0648, 0.5056], ["Mg", 0.0707, 0.6779, 0.2558], ["O", 0.4577, 0.0025, 0.8684], ["O", 0.3829, 0.8413, 0.4585], ["O", 0.9298, 0.7335, 0.7065], ["Al", 0.655, 0.8132, 0.6991], ["Mg", 0.8232, 0.5117, 0.5619], ["O", 0.4171, 0.9509, 0.5605], ["O", 0.2188, 0.2463, 0.777], ["O", 0.5334, 0.1749, 0.6765], ["O", 0.0143, 0.4901, 0.7887], ["Mg", 0.3733, 0.7509, 0.2899], ["O", 0.5697, 0.5839, 0.2606], ["Al", 0.3778, 0.0353, 0.7005], ["Al", 0.0513, 0.8024, 0.566], ["O", 0.2891, 0.9435, 0.384], ["O", 0.0836, 0.763, 0.3186], ["Mg", 0.1278, 0.7109, 0.6683], ["O", 0.7214, 0.9909, 0.7084], ["O", 0.2082, 0.0509, 0.3028], ["Mg", 0.9998, 0.4867, 0.4283], ["O", 0.9803, 0.9142, 0.394], ["O", 0.9369, 0.1651, 0.5655], ["Al", 0.3974, 0.4705, 0.2704], ["Mg", 0.4706, 0.5504, 0.67], ["O", 0.2002, 0.6048, 0.6362], ["O", 0.3535, 0.6857, 0.5478], ["O", 0.5314, 0.436, 0.4097], ["O", 0.7294, 0.2399, 0.7596], ["O", 0.7959, 0.7678, 0.3111], ["O", 0.2296, 0.7471, 0.843], ["Mg", 0.7023, 0.5013, 0.4469], ["O", 0.9499, 0.2175, 0.7626], ["O", 0.2801, 0.3381, 0.2286], ["O", 0.4935, 0.6498, 0.4609], ["O", 0.7759, 0.6946, 0.4534], ["Al", 0.6871, 0.7736, 0.4861], ["Al", 0.2217, 0.5203, 0.353], ["Mg", 0.5398, 0.7084, 0.8084], ["Al", 0.0661, 0.2265, 0.8062], ["O", 0.6824, 0.4272, 0.3253], ["O", 0.9294, 0.9699, 0.6315], ["O", 0.4464, 0.0948, 0.7654], ["O", 0.5223, 0.135, 0.469], ["O", 0.2265, 0.0165, 0.8329], ["O", 0.698, 0.8714, 0.4287], ["Mg", 0.7987, 0.6276, 0.6539], ["Al", 0.4317, 0.994, 0.4263], ["O", 0.6961, 0.5194, 0.8451], ["O", 0.7757, 0.2079, 0.3232], ["Mg", 0.1131, 0.8262, 0.8516], ["O", 0.5743, 0.8452, 0.2851], ["Al", 0.3824, 0.7768, 0.7296], ["O", 0.9455, 0.3845, 0.6867], ["O", 0.5526, 0.9886, 0.3859], ["O", 0.4563, 0.2368, 0.5612], ["O", 0.5701, 0.3839, 0.7489], ["O", 0.7638, 0.3476, 0.4143], ["Al", 0.8432, 0.3527, 0.632], ["O", 0.0229, 0.899, 0.5181], ["Mg", 0.5518, 0.3089, 0.6265], ["O", 0.8874, 0.5995, 0.2342], ["Al", 0.6908, 0.2601, 0.4744], ["O", 0.2427, 0.0677, 0.6989], ["O", 0.2989, 0.4427, 0.709], ["O", 0.8816, 0.6901, 0.5843], ["Mg", 0.1971, 0.3636, 0.4689], ["Mg", 0.0471, 0.9195, 0.671], ["Al", 0.3456, 0.0455, 0.3282], ["O", 0.3102, 0.6176, 0.7754], ["O", 0.1401, 0.7297, 0.5346], ["Al", 0.0366, 0.1275, 0.6027], ["O", 0.1447, 0.1744, 0.4615], ["Mg", 0.9393, 0.3091, 0.529], ["O", 0.309, 0.547, 0.2933], ["O", 0.7573, 0.7804, 0.8889], ["Al", 0.514, 0.3553, 0.3502], ["Al", 0.6972, 0.2901, 0.3517], ["Al", 0.4073, 0.0933, 0.8322], ["O", 0.6354, 0.9218, 0.608], ["O", 0.7423, 0.1855, 0.6123], ["O", 0.0498, 0.1163, 0.8549], ["O", 0.4233, 0.9752, 0.2868], ["O", 0.9131, 0.1745, 0.4123], ["Al", 0.7521, 0.0614, 0.5658], ["O", 0.7516, 0.0103, 0.8402], ["O", 0.2478, 0.7281, 0.2325], ["Al", 0.8152, 0.674, 0.8624], ["O", 0.3847, 0.3502, 0.3155], ["O", 0.6108, 0.6755, 0.5452], ["O", 0.5076, 0.7704, 0.8742], ["Al", 0.3047, 0.4574, 0.7772], ["O", 0.2869, 0.4616, 0.4022], ["Mg", 0.7822, 0.0467, 0.4581], ["Mg", 0.1408, 0.5679, 0.5613], ["O", 0.5517, 0.671, 0.3619], ["O", 0.7437, 0.4358, 0.6333], ["Al", 0.5469, 0.4201, 0.8131], ["O", 0.9595, 0.6863, 0.8948], ["O", 0.7616, 0.9329, 0.5229], ["O", 0.7245, 0.4093, 0.5047], ["O", 0.931, 0.806, 0.8192], ["Mg", 0.6192, 0.046, 0.6587], ["Al", 0.417, 0.8415, 0.8482], ["Mg", 0.1386, 0.4294, 0.6705], ["O", 0.0835, 0.443, 0.4882], ["O", 0.4422, 0.2608, 0.8463], ["Mg", 0.0235, 0.8931, 0.3235], ["Mg", 0.7825, 0.7953, 0.3875], ["Al", 0.4424, 0.6046, 0.5263], ["Mg", 0.9829, 0.7978, 0.4517], ["Al", 0.4222, 0.0896, 0.5284], ["O", 0.0436, 0.4287, 0.3597], ["O", 0.043, 0.1861, 0.3267], ["O", 0.0445, 0.6764, 0.4222], ["O", 0.7051, 0.7698, 0.7594], ["Mg", 0.7457, 0.5851, 0.2803], ["O", 0.2111, 0.7517, 0.7362], ["Al", 0.6249, 0.7305, 0.2999], ["O", 0.3396, 0.4267, 0.5299], ["O", 0.7567, 0.1689, 0.5056], ["O", 0.0928, 0.2305, 0.6589], ["O", 0.2761, 0.0221, 0.493], ["O", 0.2751, 0.6958, 0.3595], ["Mg", 0.0389, 0.106, 0.3993], ["Mg", 0.9237, 0.0902, 0.7009], ["O", 0.5022, 0.1935, 0.3511], ["Mg", 0.2672, 0.2619, 0.6912], ["Al", 0.1686, 0.6375, 0.7886], ["O", 0.4131, 0.3708, 0.6334], ["O", 0.4935, 0.8684, 0.7822], ["H", 0.2302, 0.3556, 0.203], ["H", 0.8582, 0.5627, 0.2001], ["H", 0.398, 0.9662, 0.2508], ["H", 0.2602, 0.6871, 0.2022], ["H", 0.1388, 0.4453, 0.8453], ["H", 0.6644, 0.7636, 0.893], ["H", 0.9588, 0.6044, 0.9034], ["H", 0.6731, 0.9513, 0.8614]]}, "definitions": "The barrier for holes is the channel's valence edge less the insulator's, and that for electrons is the insulator's conduction edge less the channel's. By our own rule, the glass's valence edge passes over one filled level for every 20 anions, which in oxides usually puts it 0.2 to 0.7 eV under the highest, and with nitrogen can put it further. Its conduction edge passes over up to as many empty levels that are spread over fewer than ten atoms.", "run_times": ["r²SCAN and HSE06 on the channel in our DFT code, 2 runs (3 to 12 atoms): 10 to 58 s each on 16 vCPUs (AMD EPYC).", "melt, quench and vibrations of the glass with PET-MAD, 6 runs (126 atoms): 1,269 to 2,663 s each on 4 vCPUs (AMD EPYC, Intel Xeon).", "r²SCAN relaxation of the glass in our DFT code, 6 runs (126 atoms): 90 to 244 s each on 16 vCPUs (AMD EPYC, Intel Xeon).", "levels of the glass in our DFT code, once with HSE06 and twice with dielectric-dependent PBE0, 6 runs (126 atoms): 185 to 324 s each on 16 vCPUs (AMD EPYC).", "melt and quench of the film with PET-MAD, 16 runs (165 atoms): 1,434 to 2,857 s each on 4 vCPUs (AMD EPYC, Intel Xeon).", "relaxation of the sheet on the film with PET-MAD and D3, 16 runs (201 atoms): 438 to 733 s each on 4 vCPUs (AMD EPYC, Intel Xeon).", "r²SCAN+rVV10 relaxation of the stack in our DFT code, 16 runs (201 atoms): 74 to 218 s each on 16 vCPUs (AMD EPYC, Intel Xeon)."]}